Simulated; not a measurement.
{"formula": "FeSb2S4", "space_group": "Pnma", "property": "relaxed structure and ground state", "method": {"name": "r²SCAN", "program": "dft", "spin_orbit_shift_from": {"band gap": "r²SCAN+SOC", "formation energy": "r²SCAN+SOC"}, "in_general": "The crystal is relaxed with density functional theory in a plane-wave PAW code, using r²SCAN, a meta-GGA functional, with spin. DFT starts from a learned potential's guess (PET-MAD or PET-OMat) where that lies near the starting structure, and from the starting structure too where the guess goes far. A few collinear magnetic orders are tried wherever a moment survives, and the relaxation keeps the starting symmetry unless such an order lowers it. All this is at 0 K, for perfectly ordered crystals, without zero-point energy, spin–orbit coupling, a Hubbard U or long-range dispersion forces."}, "structure": {"cell": {"a": 11.589, "b": 3.753, "c": 14.387}, "sites": [["Fe", "4c", 0.1818, 0.25, 0.1656], ["Sb", "4c", 0.0386, 0.25, 0.6183], ["Sb", "4c", 0.3576, 0.25, 0.4392], ["S", "4c", 0.0737, 0.25, 0.3077], ["S", "4c", 0.201, 0.25, 0.7257], ["S", "4c", 0.2711, 0.25, 0.0081], ["S", "4c", 0.4506, 0.25, 0.5951]], "relaxed_in": "r²SCAN", "starting_structure": "a measured one from the Crystallography Open Database", "before_relaxation": {"space_group": "Pnma", "cell": {"a": 11.401, "b": 3.758, "c": 14.148}, "sites": [["Fe", "4c", 0.1834, 0.25, 0.1652], ["Sb", "4c", 0.0388, 0.25, 0.6145], ["Sb", "4c", 0.3554, 0.25, 0.4371], ["S", "4c", 0.078, 0.25, 0.3158], ["S", "4c", 0.1955, 0.25, 0.7298], ["S", "4c", 0.2764, 0.25, 0.0055], ["S", "4c", 0.4506, 0.25, 0.5954]]}}, "values": {"volume_Å3_per_atom": 22.35, "density_g_per_cm3": 4.54, "formation_energy_eV_per_atom": -0.342, "cohesive_energy_eV_per_atom": 3.42, "band_gap_eV": 0.63, "least_direct_gap_eV": 0.66, "formation_energy_with_spin_orbit_eV_per_atom": -0.336, "band_gap_with_spin_orbit_eV": 0.62, "magnetic_order": "antiferromagnetic", "net_spin_moment_μB_per_formula_unit": 0.0, "largest_atomic_spin_moment_μB": 3.37}, "measured": ["Measured at an unlisted temperature: a = 11.401 Å, b = 3.758 Å and c = 14.148 Å (Lemoine et al., Acta Crystallographica C, 1991; COD 9011372). The relaxed volume is 3.2% larger. In the measured cell, the relaxed fractional coordinates put every atom within 0.13 Å of its measured place."], "notes_on_the_results": {"notes": ["Relaxed FeSb₂S₄: space group Pnma, 28 atoms in the primitive cell, 22.35 Å³ per atom, 4.54 g/cm³", "Neighbours: Fe has 6 S at 2.40 to 2.63 Å [FeS₆ octahedron, angles 84 to 99°]. Sb1 has 5 S (1 at 2.44, 2 at 2.52 and 2 at 3.30 Å) [SbS₃ trigonal pyramid; 1 more S at 3.59 Å]. Sb2 has 5 S (1 at 2.49, 2 at 2.59 and 2 at 2.95 Å). S1 has 1 Fe at 2.40 Å and 2 Sb at 2.52 Å. S2 has 1 Sb at 2.44 Å and 2 Fe at 2.47 Å. S3 has 1 Fe at 2.49 Å and 4 Sb (2 at 2.59 and 2 at 3.30 Å). S4 has 3 Sb (1 at 2.49 and 2 at 2.95 Å) and 2 Fe at 2.63 Å. The shortest Fe–Fe distance is 3.75 Å, Sb–Sb 3.75 Å and Fe–Sb 3.79 Å.", "The strongest bonds, judged by their lengths, form a three-dimensional network, which would be layers without the Sb–S bonds of 2.95 Å or more.", "Formation energy: −0.342 eV per atom, from ferromagnetic bcc Fe (space group Im-3m), rhombohedral Sb (space group R-3m) and orthorhombic S₈ (space group Fddd).", "Magnetism: antiferromagnetic, with no net moment. Spins are opposed in all of the Fe–Fe pairs at 3.75 Å. The moments within atomic spheres, whose radii are about 0.4 of each atom's shortest bond and so grow with it, are Fe ±3.37, S3 ±0.04 μB.", "This is the lowest state found from 11 collinear starts. On the structure relaxed from parallel spins, rougher runs with fewer k-points give the states these energies in meV per Fe, by the share of Fe–Fe pairs that are opposed: this order (all at 3.75 Å, all at 6.32 Å and half at 6.58 Å), −27; all at 3.75 Å, half at 6.32 Å and half at 6.58 Å, −26; all at 3.75 Å, none at 6.32 Å and half at 6.58 Å, −24; none at 3.75 Å, half at 6.32 Å and all at 6.58 Å, −17.9; parallel, 0. With each relaxed and with the full k-points, this state lies 30 meV per Fe below parallel spins. The list leaves out further states, from −17.4 up.", "Band gap (r²SCAN): 0.63 eV, indirect. The least direct gap is 0.66 eV. That is in the zone of the magnetic cell, which is twice as large as the crystal's primitive cell and folds its bands.", "Band gap in r²SCAN, with spin–orbit coupling: 0.62 eV, against 0.63 eV without it.", "Spin moments in μB with the coupling (and without it, on the same k-mesh), given without their signs, and started from the ground state's own along c: Fe 3.37 (3.37). Orbital moments aren't counted.", "In r²SCAN the coupling raises the formation energy by 0.006 eV per atom, to −0.336."]}, "run_times": {"this_calculation": ["The learned potential PET-OMat, first guess at the structure, which DFT may not use (28 atoms): 8 s on 4 vCPUs (Intel Xeon).", "r²SCAN single point, 2 runs (28 atoms): 11 s (24 k-points, light settings) and 42 s (20 k-points, spin-polarised) on 4 vCPUs (AMD EPYC).", "r²SCAN single point, 13 runs (spin-polarised): from 8 s (28 atoms, 24 k-points, light settings) to 31 s (56 atoms, 12 k-points, light settings) on 16 vCPUs, summing to 4.3 min.", "r²SCAN relaxation, 4 runs (spin-polarised): from 27 s (28 atoms, 72 k-points, 2 steps) to 75 s (56 atoms, 16 k-points, 8 steps) on 16 vCPUs (AMD EPYC), summing to 3.3 min.", "r²SCAN single point with band energies, 2 runs (56 atoms, 36 k-points, spin-polarised): 81 s (bands at 25 k-points) and 2.2 min (bands at 57 k-points) on 16 vCPUs (AMD EPYC).", "r²SCAN+SOC single point with band energies (56 atoms, 12 k-points, bands at 13 k-points): 35 min on 16 vCPUs (AMD EPYC).", "Together these used 12 vCPU-hours."]}}